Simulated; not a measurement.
{"formula": "MgZn3S4", "space_group": "Pm", "property": "vacancy", "of": {"defect": "Mg vacancy", "charge": 0}, "method": {"name": "r²SCAN supercell, relaxed in a fixed cell", "program": "dft", "known_error": "In 25 pure metals the vacancy's energy was 0.3 eV from the measured one on average and up to 1.1 eV off, and five vacancies other than O's in compounds with a gap were 0.2 to 1.1 eV too low; no alloy or metallic compound was checked, and of magnetic compounds only two oxides, whose O vacancies were 0.3 and 0.9 eV too high."}, "notes": ["It is in a supercell of 64 atoms that repeats every 12.0 Å.", "In the compound the chemical potential of Mg is at most its element's, and wherever it is lower, the vacancy costs less by as much.", "Only the neutral defect was calculated, though in a crystal with a gap a charged one may cost less.", "The remaining notes are on the crystal's structure and ground state.", "The gap in r²SCAN is typically 20 to 30% too narrow, by our tests."], "caution": "Some of these results are doubtful; see the notes after them.", "values": {"formation_energy_with_its_atom_put_in_its_element_eV": 6.05, "element_as": "hcp Mg (space group P6_3/mmc)", "change_of_net_moment_muB": 0.0}, "structure": {"cell": {"a": 6.308, "b": 3.856, "c": 6.694, "beta": 90.03}, "sites": [["Mg", "1a", 0, 0, 0], ["Zn", "1a", 0.4992, 0, 0.6632], ["Zn", "1b", 0.4993, 0.5, 0.17], ["Zn", "1b", 1, 0.5, 0.5004], ["S", "1a", 0.1276, 0, 0.6577], ["S", "1a", 0.6125, 0, 0.9988], ["S", "1b", 0.1301, 0.5, 0.1768], ["S", "1b", 0.6271, 0.5, 0.5006]], "relaxed_in": "r²SCAN", "starting_structure": "a calculated one from the Alexandria database"}, "ground_state": {"method": "r²SCAN", "program": "dft", "energy_above_hull_meV_per_atom": 19, "magnetic_order": "none"}, "notes_on_the_results": {"notes": ["With no atom moved, it would take 6.43 eV in a run without spin, and perhaps far less with spin.", "Relaxing moves the nearest atoms: 4 S by 0.08 to 0.62 Å inwards. The distances that shorten by 0.4 Å or more, to under 3.6 Å, are 1 S–S from 3.97 to 2.12 Å, 1 Zn–Zn from 3.90 to 3.48 Å, 1 S–Zn from 4.58 to 3.59 Å, 1 S–S from 3.86 to 3.42 Å and 1 S–S from 3.97 to 3.56 Å.", "The crystal's gap in r²SCAN is 2.94 eV, and the vacancy leaves 2.0 empty states in it, about 2.6 eV above the valence band. Its filled levels lie up to about 0.2 eV above the valence band.", "A learned potential (PET-OMat) gave DFT its first guess, and found no other low minimum by pushing the atoms around this vacancy. Four further starting structures for DFT had a new bond between two of the vacancy's anions. One of those gave the lowest form. Also relaxed: the same site from its first guess, 0.07 eV higher (its largest move is S's 0.23 Å); the same site from a starting structure with bonded anions, 0.10 eV higher (its largest move is S's 0.86 Å and its shortest new contact is S–S at 2.15 Å); the same site from a starting structure with bonded anions, 0.21 eV higher (its largest move is S's 1.22 Å, its shortest new contact is S–S at 2.14 Å and its highest filled level lies about 0.3 eV above the valence band); the same site from a starting structure with bonded anions, 0.35 eV higher."]}, "run_times": {"this_property": ["The learned potential PET-OMat, relaxations of a supercell with a vacancy (63 atoms, 1 defect position): 59 s on 16 vCPUs (AMD EPYC).", "r²SCAN relaxation in a fixed cell, 7 runs (4 k-points): from 13 s (63 atoms, 4 steps) to 42 s (63 atoms, spin-polarised, 4 steps) on 16 vCPUs, summing to 3.6 min.", "r²SCAN single point, 16 runs (63 atoms): from 24 s to 68 s (both of those: 4 k-points, spin-polarised) on 16 vCPUs, summing to 10 min.", "r²SCAN single point, 3 runs: from 10 s (8 atoms, 32 k-points) to 63 s (63 atoms, 4 k-points) on 4 vCPUs (Intel Xeon), summing to 89 s.", "Together these used 4.1 vCPU-hours.", "Its runs, timed or not, include those on the perfect crystal, but not any shared ones behind its element's energy."]}}